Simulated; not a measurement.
{"formula": "Y2RuGe", "space_group": "Amm2", "property": "orbital make-up of the electronic states", "method": {"name": "r²SCAN, with Löwdin's projections of the states", "program": "our DFT code", "known_error": "In our tests on 61 crystals, our DFT code and VASP agreed within 0.05 eV on a centre and 1 point on a share nine times in ten, but another choice of orbitals often changes a share by 10 to 60% of itself, and typically moves a centre by 0.1 eV, or by 0.3 for an early metal's d and 0.7 for a metal's p."}, "notes": ["Our DFT code projects the states on free atoms' orbitals, made orthogonal by Löwdin's method, and our own script averages over energy, so counts and shares are approximate.", "A shell's centre is the mean energy of the middle 80% of its filled states, over all its element's atoms, and its marks are the means around their 10% and 90% points. Its count includes its share of the bonds, so a formally empty shell has one too.", "Energies are from the Fermi level, and states are counted down to −12 eV, or −17 for Y 4d, Ge 4s and Ge 4p. A shell may have gaps between its marks, so its centre is a mean and needn't be a level. Weight in a distant band can pull a mark far out, and the centre too.", "Densities of states are of both spins, and are converged to about 5%, except beside narrow peaks and in dips. Those at the Fermi level are averaged over about 0.1 eV, so beside a steep edge they take in its tail.", "The rest of the states lies in shells that aren't named, such as most elements' outer s, or in no orbital, as between the atoms. Most metals' empty p shells aren't projected on, so their neighbours' counts and shares take in part of that weight.", "The d shell of Y is wide enough to take in part of the neighbours' states, so its weight in the filled states and at the Fermi level can be too high."], "structure": {"cell": {"a": 3.804, "b": 4.265, "c": 10.936}, "sites": [["Y", "2a", 0, 0, 0], ["Y", "2b", 0.5, 0, 0.2819], ["Ru", "2a", 0, 0, 0.7314], ["Ge", "2b", 0.5, 0, 0.579]], "relaxed_in": "r²SCAN", "starting_structure": "a calculated one from the Alexandria database"}, "values": {"filled_shells": {"Y 4d": {"electrons_per_atom": 2.0, "centre_eV": -1.88, "lower_mark_eV": -5.1, "upper_mark_eV": -0.4}, "Ru 4d": {"electrons_per_atom": 7.5, "centre_eV": -1.88, "lower_mark_eV": -3.3, "upper_mark_eV": -0.7}, "Ge 4s": {"electrons_per_atom": 1.3, "centre_eV": -8.79, "lower_mark_eV": -9.3, "upper_mark_eV": -6.3}, "Ge 4p": {"electrons_per_atom": 3.1, "centre_eV": -2.61, "lower_mark_eV": -4.0, "upper_mark_eV": -0.6}}, "states_at_the_fermi_level_per_eV_per_atom": 0.46, "mean_states_per_eV_per_atom_in_ranges_from_the_fermi_level": {"−1.5 to 0 eV": 0.92, "−0.3 to 0 eV": 0.43, "0 to 0.3 eV": 0.48, "0 to 1.5 eV": 0.66}, "shares_at_the_fermi_level_percent": {"Y 4d": 44, "Ru 4d": 25, "Ge 4p": 16, "the rest": 15}, "states_at_the_fermi_level_per_eV_per_atom_of_its_element": {"Y 4d": 0.4, "Ru 4d": 0.45, "Ge 4s": 0.006, "Ge 4p": 0.3}}, "ground_state": {"method": "r²SCAN", "program": "our DFT code", "energy_above_hull_meV_per_atom": 54, "magnetic_order": "none"}, "notes_on_the_results": {"notes": ["Within 1.5 eV of the Fermi level the density of states, per eV and atom and averaged over about 0.1 eV, is highest (1.93) at the lower end of that range. Within 1.5 eV of the Fermi level it is lowest (0.40) at −0.15 eV."]}, "run_times": {"this_property": ["Our DFT code, r²SCAN single point with density of states (4 atoms, 9×9×9 k-mesh, 17×17×17 k-mesh for the density of states): 20 s on 16 vCPUs (AMD EPYC)."]}}